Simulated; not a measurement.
{"formula": "HfI4", "space_group": "C2/c", "property": "effective masses", "method": {"name": "r²SCAN+rVV10 without spin–orbit coupling or phonons, as the bare bands' conductivity masses, averaged over each edge's carriers at 300 K", "program": "The DFT code and BoltzTraP2 26.3.1", "known_error": "In our tests against HSE06 with spin–orbit coupling, r²SCAN's mean masses were 8% off for the electrons of 12 semiconductors and 13% off for the holes of nine, which were mostly too light."}, "notes": ["A carrier's mass is the harmonic mean over directions.", "The distance to the next band is the least at one k-point, among the states within 0.1 eV of the edge.", "Spin–orbit coupling on its heavy atoms can change the masses markedly.", "The remaining notes are on the crystal's structure and ground state.", "The gap of a halide in r²SCAN+rVV10 is typically 25 to 35% too narrow, by our tests.", "With spin–orbit coupling a gap in r²SCAN+rVV10 is usually too narrow, so it needn't be nearer the real one than the gap without."], "caution": "The crystal's structure or ground state is in some doubt; see the notes after the results.", "structure": {"cell": {"a": 11.801, "b": 11.813, "c": 12.918, "beta": 116.36}, "sites": [["Hf", "8f", 0.0772, 0.1385, 0.1248], ["I", "8f", 0.0535, 0.3658, 0.115], ["I", "8f", 0.0633, 0.1161, 0.6201], ["I", "8f", 0.1742, 0.1172, 0.37], ["I", "8f", 0.1898, 0.3759, 0.8645]], "relaxed_in": "r²SCAN+rVV10", "starting_structure": "a measured one from the Crystallography Open Database"}, "values": {"electron_mass_mₑ": 2.0, "electron_masses_by_direction_mₑ": {"along [10−1]": 1.3, "at 7° from [101]": 2.2, "along b": 3.5}, "electron_density_of_states_mass_mₑ": 2.1, "effective_density_of_conduction_states_at_300_K_per_cm3": 7.9e+19, "conduction_bottom_at": "Γ", "distance_to_the_next_conduction_band_eV": 0.0, "hole_mass_mₑ": 2.1, "hole_masses_by_direction_mₑ": {"along a": 1.6, "along b": 1.6, "normal to the ab plane": 8.5}, "hole_density_of_states_mass_mₑ": 4.0, "effective_density_of_valence_states_at_300_K_per_cm3": 2e+20, "valence_top_at": "Γ", "distance_to_the_next_valence_band_eV": 0.0}, "ground_state": {"method": "r²SCAN+rVV10", "program": "dft", "energy_above_hull_meV_per_atom": 0, "magnetic_order": "none"}, "notes_on_the_results": {"notes": ["Two bands meet at the valence top, to within 5 meV.", "The remaining notes are on the crystal's structure and ground state.", "The ground state's band edges weren't searched for again with spin–orbit coupling, so its gap with that may be too wide."]}, "run_times": {"this_property": ["r²SCAN+rVV10 single point with band energies, 5 runs (20 atoms, 12 k-points): from 25 s (bands at 25 k-points) to 3.4 min (bands at 320 k-points) on 16 vCPUs (AMD EPYC), summing to 11 min.", "r²SCAN+rVV10 single point with band energies (20 atoms, 12 k-points, bands at 1 k-point): 22 s on 4 vCPUs (AMD EPYC).", "BoltzTraP2, band interpolation and Boltzmann transport (20 atoms, 15 bands, 432 irreducible k-points): 5 s on 4 vCPUs (AMD EPYC).", "Together these used 3.0 vCPU-hours."]}}